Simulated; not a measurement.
{"formula": "Ba3SbN", "space_group": "P6_3/mmc", "property": "surface energy and band edges", "of": {"face": "(1 1 -2 0)", "termination": "Ba, with BaSbN at 1.81 Å beneath it as cut"}, "method": {"name": "r²SCAN+rVV10 on a slab, with HSE06 for the band edges that are marked so", "program": "dft", "known_error": "In our tests on ten faces, ionisation energies were on average 0.4 eV off in HSE06 and 0.8 in r²SCAN, and up to 1.1 and 1.7 too low (MgO), and seven faces' affinities 0.3 and 0.4 eV off on average, and up to 0.9 and 1.2; the surface energy is untested."}, "notes": ["The band edges are the crystal's own, and leave out the face's states in the gap.", "The cut parts a slightly buckled plane of atoms, and a face that ends in the whole plane can have very different values.", "The cut breaks 18.5 Ba–Sb (3.77 to 4.01 Å) bonds per nm², for the two new faces together.", "The slab is bare and stoichiometric. A learned potential (PET-OMat) chose its cut and starting positions, from which r²SCAN+rVV10 relaxed it, with its middle held. A reconstruction may have been missed.", "The values leave out spin–orbit coupling.", "The remaining notes are on the crystal's structure and ground state.", "Without spin–orbit coupling, a narrow gap in r²SCAN+rVV10 of a compound of Sb, Te, Hg or Tl can be too wide as well as too narrow."], "caution": "The crystal's structure or ground state is in some doubt; see the notes after the results.", "structure": {"cell": {"a": 7.529, "c": 6.627}, "sites": [["Ba", "6h", 0.8396, 0.6792, 0.25], ["Sb", "2c", "1/3", "2/3", 0.25], ["N", "2a", 0, 0, 0]], "relaxed_in": "r²SCAN+rVV10", "starting_structure": "a calculated one from the Materials Project", "slab": {"atoms": 50, "thickness_A": 18.8, "surface_cell": {"a": 6.63, "b": 13.04, "gamma": 90.0}}}, "values": {"surface_energy_J_per_m2": 0.69, "ionisation_energy_eV": 2.17, "electron_affinity_eV": 1.11, "ionisation_energy_hse06_eV": 2.17, "electron_affinity_hse06_eV": 0.74, "gap_at_face_eV": 0.28, "empty_surface_states_below_conduction_bottom_eV": 0.77, "tensile_surface_stress_averaged_over_directions_N_per_m": -0.1, "outer_atoms_move_out_from_slab_middle_A": {"Ba": -0.23}}, "ground_state": {"method": "r²SCAN+rVV10", "program": "dft", "energy_above_hull_meV_per_atom": 0, "magnetic_order": "none"}, "notes_on_the_results": {"notes": ["The remaining notes are on the crystal's structure and ground state.", "Learned potentials relaxed some other structures of this formula and put them higher, and DFT didn't calculate them, so one may still be lower."]}, "run_times": {"this_property": ["The learned potential PET-OMat, first guess at the structure, which DFT may not use (10 atoms): 13 s on 4 vCPUs (Intel Xeon).", "The learned potential PET-OMat, screening and relaxations of candidate slabs, 3 runs (at most 128 atoms): from 40 s (1 face) to 4.1 min (12 faces) on 16 vCPUs (Intel Xeon), summing to 6.0 min.", "r²SCAN+rVV10 relaxation in a fixed cell, 6 runs (cell with vacuum): from 14 s (20 atoms, 9 k-points, 5 steps) to 3.1 min (100 atoms, 6 k-points, 7 steps) on 16 vCPUs (AMD EPYC), summing to 6.2 min.", "r²SCAN+rVV10 single point, 12 runs: from 10 s (30 atoms, 6 k-points, cell with vacuum) to 3.8 min (50 atoms, 48 k-points, cell with vacuum) on 16 vCPUs (AMD EPYC), summing to 9.8 min.", "r²SCAN+rVV10 single point, 4 runs: from 9 s (10 atoms, 135 k-points) to 21 s (10 atoms, 120 k-points) on 4 vCPUs (AMD EPYC), summing to 59 s.", "r²SCAN+rVV10 single point with band energies, 3 runs (cell with vacuum): from 37 s (30 atoms, 20 k-points, bands at 16 k-points) to 4.4 min (100 atoms, 6 k-points, bands at 14 k-points) on 16 vCPUs (AMD EPYC), summing to 6.0 min.", "r²SCAN+rVV10 single point with band energies, 2 runs (10 atoms, bands at 1 k-point): 10 s (4×4×4 k-mesh) and 10 s (36 k-points) on 4 vCPUs (AMD EPYC).", "HSE06 single point with band energies (10 atoms, 4×4×4 k-mesh, bands at 2 k-points): 32 s on 16 vCPUs (AMD EPYC).", "HSE06 single point, 3 runs (cell with vacuum): from 31 s (20 atoms, 9 k-points) to 4.5 min (60 atoms, 4 k-points) on 16 vCPUs (AMD EPYC), summing to 6.3 min.", "Together these used 9.4 vCPU-hours.", "These runs were for 4 cuts of its faces together."]}}